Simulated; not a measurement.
{"formula": "CaB2S4", "space_group": "Pbcn", "property": "relaxed structure and formation energy", "method": {"name": "r²SCAN", "program": "dft", "known_error": "On compounds other than oxides and halides in our tests, it missed measured formation enthalpies by 0.06 eV per atom and volumes by 1.6% on average. Its competing phases and elements may have used any of our builds. Put on one zero, their energies agreed within 0.13 meV per atom in nine of ten, but about one magnetic run in fifty ended in another state."}, "notes": ["A learned potential took the relaxation's first steps, and DFT finished it. No distortion of lower symmetry was looked for, except any that an order of spins or orbitals brings, so the crystal may be unstable against one.", "The hull is built from a list of measured and predicted phases of these elements, in the same method. Most of those were relaxed by a learned potential and then loosely by DFT, which in a few left the potential's cell as it was.", "A label such as S1 counts that element's sites, in the structure's order.", "The formation energy is relative to fcc Ca, α-rhombohedral B and orthorhombic S₈.", "The gap in r²SCAN is typically 20 to 30% too narrow, by our tests."], "structure": {"cell": {"a": 14.391, "b": 5.374, "c": 7.407}, "sites": [["Ca", "4c", 0, 0.2151, 0.25], ["B", "8d", 0.1949, 0.1617, 0.5906], ["S", "8d", 0.0791, 0.2772, 0.5975], ["S", "8d", 0.1936, 0.1796, 0.0879]], "relaxed_in": "r²SCAN", "before_relaxation": {"source": "a calculated one from the Open Quantum Materials Database", "space_group": "Pbcn", "cell": {"a": 14.386, "b": 5.378, "c": 7.515}, "sites": [["Ca", "4c", 0, 0.2145, 0.25], ["B", "8d", 0.1945, 0.1654, 0.5966], ["S", "8d", 0.0781, 0.2794, 0.5969], ["S", "8d", 0.1938, 0.1761, 0.0973]]}}, "values": {"formation_energy_eV_per_atom": -1.005, "energy_above_hull_meV_per_atom": 55, "cohesive_energy_eV_per_atom": 4.76, "band_gap_eV": 2.38, "gap_is_direct": true, "least_direct_gap_eV": 2.38, "density_g_per_cm3": 2.2, "volume_Å3_per_atom": 20.46, "magnetic_order": "none", "dimensions_of_bonding": 3, "is_polar": false, "nearest_neighbours_Å": {"B–S": 1.78, "Ca–S": 2.83}, "neighbours": {"Ca": "8 S at 2.83 to 3.17 Å", "B": "3 S (1 at 1.78, 1 at 1.82 and 1 at 1.83 Å)", "S1": "1 B at 1.78 Å and 3 Ca (1 at 2.83, 1 at 3.09 and 1 at 3.17 Å)", "S2": "2 B at 1.82 and 1.83 Å (117° apart) and 1 Ca at 3.04 Å"}, "lowest_mixture_of_other_formulas": [{"formula": "B2S3", "space_group": "Cm", "share_of_atoms": 0.714, "formation_energy_eV_per_atom": -0.5, "structure_is_from": "our own calculations"}, {"formula": "CaS", "space_group": "Fm-3m", "share_of_atoms": 0.286, "formation_energy_eV_per_atom": -2.461, "structure_is_from": "the Materials Project"}], "energy_above_that_mixture_meV_per_atom": 55}, "notes_on_the_results": {"notes": ["Through its 8 S, Ca shares edges with 6 Ca and 2 B, and corners with 6 B. Through its 3 S, B shares an edge with 1 Ca, and corners with 3 Ca and 2 B (B–S–B 117°).", "Another structure of this formula, one built by analogy with a form of CaGa₂S₄, in space group Cccm, lies 55 meV per atom below the crystal. That structure has a formation energy of −1.059 eV per atom and 18.0 Å³ per atom, and is listed with 14 atoms in its primitive cell. On its own mesh of k-points, that structure's gap is 2.5 eV in r²SCAN.", "No moments survive from a start with parallel spins.", "The band gap is direct, at a point near k = (0, 0, 0.33). The valence bands are as high at the zone-boundary point k = (0, 0, 0.5), to within 0.01 eV. Here k is in the reciprocal axes of the conventional cell."]}, "run_times": {"relaxation_and_ground_state": ["The learned potential PET-MAD, first guess at the structure, which DFT may not use (28 atoms): 14 s on 4 vCPUs (AMD EPYC).", "r²SCAN single point (28 atoms, 24 k-points, spin-polarised): 53 s on 4 vCPUs (Intel Xeon).", "r²SCAN single point (28 atoms, 72 k-points): 13 s on 16 vCPUs (Intel Xeon).", "r²SCAN relaxation (28 atoms, 24 k-points, 5 steps): 8 s on 16 vCPUs (AMD EPYC).", "r²SCAN single point with band energies, 2 runs (28 atoms, 24 k-points): 12 s (bands at 19 k-points) and 29 s (bands at 43 k-points) on 16 vCPUs (Intel Xeon).", "r²SCAN single point with band energies (28 atoms, 24 k-points, bands at 7 k-points): 17 s on 4 vCPUs (AMD EPYC).", "Together these used 22 vCPU-minutes."]}}